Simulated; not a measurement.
{"material": "amorphous Si₀.₆Al₀.₄O₀.₇₂N₀.₇₂ on GaAs", "family": "amorphous insulators on silicon, germanium and other cubic channels", "design": {"channel": "GaAs", "host": "Si", "guest": "Al", "share": 0.4, "nitrogen": 0.5}, "what": "one cell of amorphous Si₀.₆Al₀.₄O₀.₇₂N₀.₇₂", "formula": "Al20N36O36Si30", "method": "Quenched from the melt with the learned potential PET-MAD, which also gave the vibrations, and relaxed with its cell in r²SCAN (our DFT code). The gap with vibrations is from one snapshot, so its difference from the gap at rest is noisy. A gap is at Γ. It passes over one filled level for every 20 anions, and up to as many empty ones that are spread over fewer than ten atoms. The optical permittivity is from r²SCAN in VASP.", "check_against_measurements": {"summary": "This method failed its check, against internal photoemission from one group on 12 channels and photoemission from seven groups on silicon. Between channels, a change in the insulator's conduction edge over the channel's valence edge was 0.68 eV off (root mean square), where 0.5 was allowed and predicting no change gives 0.70. A change of insulator was 0.69 eV off for electrons, against 0.64, and 0.87 for holes, against 0.92. Without silica, both were about twice as far off as predicting no change. Against internal photoemission, the conduction edges of insulators other than silica lay 0.5 eV too low on silicon, on average, and 0.5 eV too high on germanium. Barriers for holes were 0.7 eV too high on average, and Al₂O₃'s and HfO₂'s on silicon 0.9 to 2.3 eV too high. Nine of the alloy channels weren't compared, SiGe among them. The channel's gap, which the barrier for electrons subtracts, is unchecked, as are the density, the permittivity and the bonds.", "properties": {}}, "caveats": ["By our own rule, a cell is partly crystallised if its cations' strongest Bragg peak is over half a perfect crystal's. Glassy ones have 0.15 to 0.4 of it, and some lie between.", "The hybrid's gaps of these glasses can miss those of real films by about 2 eV either way. Silica's is 9.9 eV against a measured 8.9 (Afanas'ev and Stesmans, 2000)."], "quench_ps": 13.8, "partly_crystallised": false, "density_g_cm3": 2.641, "optical_permittivity_zz": 3.04, "gap_ev": {"r2scan": 3.981, "hse06": 4.89, "dielectric_dependent_pbe0": 6.347, "dielectric_dependent_pbe0_with_vibrations": 6.223}, "cations": {"Al": {"anions_around": 4.15, "median_bond_angstrom": 1.848}, "Si": {"anions_around": 3.967, "median_bond_angstrom": 1.693}}, "largest_force_left_ev_angstrom": 0.055, "structure_from_learned_potential": {"lattice_angstrom": [[11.574, 0.0, 0.0], [0.0, 11.574, 0.0], [0.0, 0.0, 11.574]], "sites_fractional": [["O", 0.4064, 0.2112, 0.3296], ["O", 0.2728, 0.5481, 0.2859], ["O", 0.4221, 0.3297, 0.521], ["N", 0.6859, 0.0513, 0.1676], ["Al", 0.5502, 0.4291, 0.797], ["O", 0.1661, 0.3676, 0.3552], ["Al", 0.5606, 0.4196, 0.2149], ["O", 0.9362, 0.3619, 0.5101], ["Al", 0.5847, 0.713, 0.1883], ["N", 0.0886, 0.5769, 0.5141], ["O", 0.3145, 0.5487, 0.5201], ["O", 0.9996, 0.7918, 0.0747], ["Si", 0.7828, 0.7303, 0.3507], ["N", 0.1119, 0.8301, 0.8551], ["Al", 0.7867, 0.0673, 0.2855], ["O", 0.6223, 0.1865, 0.9889], ["Al", 0.3274, 0.1939, 0.2022], ["Al", 0.0294, 0.446, 0.5997], ["Al", 0.074, 0.0689, 0.1981], ["Al", 0.9529, 0.9022, 0.1752], ["Si", 0.8329, 0.7584, 0.6194], ["Si", 0.9282, 0.2309, 0.4747], ["Si", 0.8116, 0.5113, 0.7617], ["Si", 0.2892, 0.319, 0.9698], ["O", 0.0448, 0.1836, 0.4179], ["Al", 0.4571, 0.8955, 0.7483], ["Si", 0.9762, 0.6934, 0.1767], ["O", 0.928, 0.0311, 0.2553], ["Al", 0.1162, 0.8849, 0.9983], ["N", 0.0269, 0.0094, 0.0504], ["O", 0.4405, 0.107, 0.1217], ["Si", 0.7131, 0.0823, 0.0259], ["N", 0.6644, 0.7385, 0.9079], ["N", 0.319, 0.7763, 0.2375], ["Si", 0.118, 0.2474, 0.3176], ["N", 0.401, 0.2281, 0.9251], ["Si", 0.2675, 0.0415, 0.6366], ["Al", 0.3448, 0.4213, 0.6002], ["N", 0.5875, 0.3433, 0.3583], ["N", 0.1179, 0.0151, 0.6449], ["O", 0.137, 0.7946, 0.4145], ["O", 0.9022, 0.1278, 0.5734], ["Si", 0.7846, 0.5412, 0.1987], ["Si", 0.4405, 0.5496, 0.023], ["N", 0.3531, 0.6693, 0.0517], ["O", 0.7313, 0.9868, 0.4115], ["O", 0.0541, 0.2272, 0.7169], ["N", 0.7349, 0.4024, 0.2086], ["O", 0.1996, 0.1352, 0.2742], ["N", 0.6972, 0.6269, 0.1155], ["N", 0.7667, 0.8589, 0.7033], ["Al", 0.0192, 0.3459, 0.8467], ["Si", 0.7235, 0.3216, 0.3274], ["N", 0.922, 0.0511, 0.805], ["O", 0.7821, 0.5896, 0.3315], ["O", 0.6944, 0.4357, 0.7523], ["N", 0.4834, 0.5639, 0.1826], ["O", 0.8399, 0.1369, 0.0061], ["N", 0.2165, 0.5908, 0.7826], ["Si", 0.5774, 0.1448, 0.6677], ["Si", 0.6796, 0.6062, 0.9717], ["Si", 0.4959, 0.2118, 0.0368], ["Si", 0.4899, 0.2603, 0.4283], ["N", 0.9184, 0.5641, 0.1406], ["Si", 0.2921, 0.4791, 0.8304], ["O", 0.1056, 0.6839, 0.2293], ["Al", 0.1205, 0.6795, 0.8613], ["N", 0.4048, 0.4514, 0.7413], ["O", 0.9685, 0.7761, 0.5891], ["N", 0.199, 0.3494, 0.8472], ["N", 0.7987, 0.2089, 0.3906], ["N", 0.561, 0.1465, 0.5128], ["N", 0.6457, 0.7808, 0.319], ["N", 0.8888, 0.7801, 0.2612], ["Si", 0.1913, 0.279, 0.7137], ["N", 0.4962, 0.0566, 0.7463], ["Al", 0.1682, 0.8738, 0.72], ["Si", 0.6761, 0.7502, 0.7579], ["Si", 0.4179, 0.1743, 0.7902], ["Si", 0.59, 0.8604, 0.9596], ["O", 0.5473, 0.9164, 0.5263], ["N", 0.2941, 0.1745, 0.708], ["O", 0.0456, 0.2016, 0.9346], ["Al", 0.7361, 0.1006, 0.5172], ["Si", 0.938, 0.5239, 0.9997], ["N", 0.3138, 0.9214, 0.7], ["Al", 0.0742, 0.2883, 0.0662], ["N", 0.5615, 0.5194, 0.9406], ["N", 0.2329, 0.2695, 0.0927], ["Al", 0.5358, 0.9967, 0.1845], ["O", 0.4892, 0.3215, 0.1231], ["N", 0.6921, 0.97, 0.9319], ["O", 0.2629, 0.8968, 0.0447], ["Al", 0.2205, 0.6058, 0.6286], ["Si", 0.0791, 0.7252, 0.5203], ["O", 0.8059, 0.5416, 0.9206], ["Al", 0.7745, 0.9887, 0.7881], ["O", 0.0188, 0.6158, 0.9412], ["N", 0.5039, 0.9814, 0.3344], ["Si", 0.9595, 0.0911, 0.9454], ["O", 0.7835, 0.7539, 0.488], ["O", 0.1762, 0.7518, 0.6211], ["Si", 0.4677, 0.0245, 0.4694], ["O", 0.0292, 0.2336, 0.2037], ["Si", 0.1763, 0.7976, 0.2797], ["O", 0.1123, 0.9159, 0.2333], ["O", 0.3376, 0.0509, 0.5095], ["O", 0.5336, 0.2629, 0.7372], ["Si", 0.0034, 0.0929, 0.6884], ["N", 0.7776, 0.6445, 0.7023], ["N", 0.1837, 0.3849, 0.6153], ["Si", 0.6093, 0.8971, 0.3969], ["Al", 0.2046, 0.5047, 0.412], ["N", 0.5211, 0.8481, 0.1044], ["N", 0.9438, 0.4497, 0.7398], ["O", 0.5479, 0.7749, 0.7104], ["Si", 0.3631, 0.8132, 0.0897], ["O", 0.7116, 0.1001, 0.6716], ["N", 0.9845, 0.3918, 0.9929], ["N", 0.3353, 0.4596, 0.9727], ["O", 0.4666, 0.8761, 0.8987], ["Si", 0.3443, 0.63, 0.2042]]}, "structure_after_r2scan": {"lattice_angstrom": [[11.358, 0.071, -0.162], [0.071, 11.865, -0.099], [-0.162, -0.099, 11.492]], "sites_fractional": [["O", 0.4094, 0.2109, 0.3291], ["O", 0.2681, 0.5514, 0.2856], ["O", 0.4249, 0.3251, 0.5244], ["N", 0.6834, 0.0482, 0.167], ["Al", 0.5494, 0.4286, 0.799], ["O", 0.1671, 0.3666, 0.352], ["Al", 0.5605, 0.4206, 0.2199], ["O", 0.9298, 0.362, 0.5071], ["Al", 0.5831, 0.7153, 0.1902], ["N", 0.0892, 0.574, 0.5124], ["O", 0.3161, 0.5374, 0.5215], ["O", 0.9892, 0.7993, 0.068], ["Si", 0.7874, 0.7368, 0.351], ["N", 0.1087, 0.8254, 0.8474], ["Al", 0.7866, 0.0682, 0.2859], ["O", 0.6212, 0.179, 0.9868], ["Al", 0.3267, 0.1939, 0.201], ["Al", 0.0282, 0.4465, 0.5979], ["Al", 0.0763, 0.0667, 0.1978], ["Al", 0.9529, 0.9039, 0.177], ["Si", 0.8385, 0.7562, 0.6242], ["Si", 0.9282, 0.232, 0.4746], ["Si", 0.8105, 0.5141, 0.759], ["Si", 0.2874, 0.3211, 0.9725], ["O", 0.0504, 0.1883, 0.4235], ["Al", 0.4591, 0.9001, 0.7432], ["Si", 0.973, 0.7001, 0.1682], ["O", 0.9297, 0.0325, 0.2542], ["Al", 0.1115, 0.8832, 0.9919], ["N", 0.0332, 0.011, 0.0484], ["O", 0.4384, 0.1095, 0.1195], ["Si", 0.7124, 0.0766, 0.0264], ["N", 0.6622, 0.7368, 0.907], ["N", 0.3221, 0.7727, 0.2414], ["Si", 0.118, 0.2472, 0.3188], ["N", 0.3994, 0.2306, 0.9257], ["Si", 0.264, 0.0417, 0.6344], ["Al", 0.3398, 0.4115, 0.6003], ["N", 0.5908, 0.3439, 0.363], ["N", 0.1126, 0.0144, 0.6426], ["O", 0.1293, 0.7873, 0.412], ["O", 0.8996, 0.132, 0.5719], ["Si", 0.7862, 0.5464, 0.2018], ["Si", 0.4401, 0.5476, 0.0257], ["N", 0.353, 0.6672, 0.0528], ["O", 0.7339, 0.9891, 0.411], ["O", 0.048, 0.2261, 0.7179], ["N", 0.7369, 0.4114, 0.2164], ["O", 0.201, 0.1363, 0.2739], ["N", 0.6954, 0.6299, 0.1168], ["N", 0.7732, 0.8532, 0.7105], ["Al", 0.0153, 0.3456, 0.8476], ["Si", 0.7288, 0.3254, 0.3295], ["N", 0.9219, 0.0523, 0.8056], ["O", 0.789, 0.5993, 0.3341], ["O", 0.6914, 0.4405, 0.7488], ["N", 0.4822, 0.5595, 0.1856], ["O", 0.8392, 0.1329, 0.009], ["N", 0.2131, 0.5867, 0.781], ["Si", 0.579, 0.1424, 0.6696], ["Si", 0.6785, 0.6087, 0.9714], ["Si", 0.4971, 0.2114, 0.0385], ["Si", 0.4946, 0.2606, 0.4296], ["N", 0.9191, 0.5696, 0.1407], ["Si", 0.2865, 0.4751, 0.8313], ["O", 0.1084, 0.692, 0.2151], ["Al", 0.1183, 0.6784, 0.8585], ["N", 0.3999, 0.4446, 0.7437], ["O", 0.979, 0.7656, 0.6039], ["N", 0.1942, 0.3494, 0.8471], ["N", 0.7998, 0.2074, 0.3864], ["N", 0.5647, 0.1475, 0.5125], ["N", 0.6455, 0.7843, 0.3219], ["N", 0.8895, 0.7851, 0.2587], ["Si", 0.1865, 0.2765, 0.7128], ["N", 0.4964, 0.0586, 0.746], ["Al", 0.1678, 0.8725, 0.7143], ["Si", 0.6774, 0.75, 0.7569], ["Si", 0.4184, 0.1752, 0.7907], ["Si", 0.5892, 0.8585, 0.9588], ["O", 0.5491, 0.9248, 0.5259], ["N", 0.2895, 0.1723, 0.709], ["O", 0.0405, 0.2049, 0.9374], ["Al", 0.7384, 0.1015, 0.518], ["Si", 0.9418, 0.526, 0.0009], ["N", 0.3127, 0.9239, 0.6943], ["Al", 0.069, 0.2901, 0.0696], ["N", 0.5609, 0.5207, 0.9408], ["N", 0.2317, 0.273, 0.0947], ["Al", 0.532, 0.9961, 0.1811], ["O", 0.4963, 0.3198, 0.1249], ["N", 0.6933, 0.9643, 0.9336], ["O", 0.26, 0.8898, 0.0461], ["Al", 0.2298, 0.6051, 0.6287], ["Si", 0.0828, 0.7186, 0.5207], ["O", 0.807, 0.5467, 0.9184], ["Al", 0.7754, 0.9837, 0.7906], ["O", 0.0295, 0.6136, 0.9499], ["N", 0.5003, 0.9824, 0.3315], ["Si", 0.9609, 0.0929, 0.9469], ["O", 0.7952, 0.7635, 0.4889], ["O", 0.191, 0.7478, 0.6157], ["Si", 0.4662, 0.0295, 0.4663], ["O", 0.0251, 0.2326, 0.2046], ["Si", 0.1766, 0.798, 0.2801], ["O", 0.1144, 0.9166, 0.2369], ["O", 0.3348, 0.055, 0.508], ["O", 0.5373, 0.2593, 0.7405], ["Si", 0.0005, 0.0938, 0.6898], ["N", 0.7774, 0.6443, 0.6992], ["N", 0.1792, 0.3762, 0.6123], ["Si", 0.6095, 0.9013, 0.3966], ["Al", 0.2031, 0.5024, 0.4088], ["N", 0.5188, 0.8459, 0.1033], ["N", 0.9437, 0.4509, 0.7391], ["O", 0.5487, 0.78, 0.7043], ["Si", 0.3611, 0.8072, 0.0931], ["O", 0.7137, 0.0921, 0.6731], ["N", 0.9811, 0.3942, 0.9941], ["N", 0.3327, 0.4587, 0.9757], ["O", 0.4661, 0.8807, 0.8934], ["Si", 0.3427, 0.6285, 0.2058]]}, "run_times": ["r²SCAN and HSE06 on the channel's crystal in our DFT code (8 atoms): 46 s on 16 vCPUs (Intel Xeon).", "melt, quench and vibrations of the glass with PET-MAD, 6 runs (122 atoms): 2,355 to 3,455 s each on 4 vCPUs (AMD EPYC).", "r²SCAN relaxation of the glass in our DFT code, 6 runs (122 atoms): 114 to 512 s each on 16 vCPUs (AMD EPYC, Intel Xeon).", "levels of the glass in our DFT code, once with HSE06 and twice with dielectric-dependent PBE0, 6 runs (122 atoms): 150 to 488 s each on 16 vCPUs (AMD EPYC, Intel Xeon).", "melt and quench of the insulator on the channel with PET-MAD, 10 runs (261 atoms): 711 to 1,678 s each on 16 vCPUs (AMD EPYC, Intel Xeon).", "r²SCAN relaxation of the stack in our DFT code, 10 runs (261 atoms): 189 to 531 s each on 16 vCPUs (AMD EPYC, Intel Xeon)."]}